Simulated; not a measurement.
{"formula": "TaI2Cl3", "space_group": "P-1", "property": "point defect", "of": {"defect": "S on Cl's site", "site": ["Cl", "2i", 0.0983, 0.783, 0.6057]}, "method": {"name": "r²SCAN+rVV10 supercell at one k-point, searched from several starting structures in PBEsol, corrected for its size, and set against HSE06's band edges", "program": "VASP 6.6.1, with our DFT code for the band edges and the permittivity, and pydefect 0.10.1 for the correction", "known_error": "Twenty-four acceptors' levels were 0.26 eV from measured ones on average, and mostly too deep; formation energies were 0.5 eV off for Schottky and Frenkel pairs, nearly all in halides, and a like calculation of neutral oxygen vacancies was 0.8 eV off."}, "notes": ["Charges from +3 to −1 were calculated, in a supercell of 48 atoms whose images lie 12.0 Å apart. There, at one mean-value k-point, away from Γ, VASP relaxed 16 defect structures with PBEsol, and then, with r²SCAN+rVV10, the best at each charge that the defect held. A relaxation stops, often at its first step in the second functional, once it is predicted to gain under 4 meV more in the first or 8 meV in the second, and that gain is counted. One that runs out of steps may have up to 50 meV left. The size correction (after Kumagai and Oba) uses a static permittivity of 4.9 to 8.1 by axis. Of three sites it is on the one that is lowest at a charge of −1, by 0.40 and 0.43 eV in PBEsol. Its other charges were started only there, and on another site its levels may differ.", "Only the nearest neighbours are listed, so longer bonds may be left out.", "The remaining notes are on the crystal's structure and ground state.", "With spin–orbit coupling a gap in r²SCAN+rVV10 is usually too narrow, so it needn't be nearer the real one than the gap without."], "caution": "Some of these results are doubtful; see the notes after them.", "values": {"stable_charges": null, "transition_levels": null, "formation_energy_with_fermi_level_at_valence_band_top_eV": null, "formation_energy_with_fermi_level_in_mid_gap_eV": null}, "structure": {"cell": {"a": 6.223, "b": 6.971, "c": 10.429, "alpha": 109.41, "beta": 91.84, "gamma": 112.48}, "sites": [["Ta", "2i", 0.1092, 0.2384, 0.2195], ["I", "2i", 0.2911, 0.1741, 0.9622], ["I", "2i", 0.4962, 0.6072, 0.3456], ["Cl", "2i", 0.0983, 0.783, 0.6057], ["Cl", "2i", 0.0779, 0.5803, 0.8567], ["Cl", "2i", 0.2706, 0.0045, 0.2522]], "relaxed_in": "r²SCAN+rVV10", "starting_structure": "a calculated one from the Open Quantum Materials Database"}, "ground_state": {"method": "r²SCAN+rVV10", "program": "our DFT code", "energy_above_hull_meV_per_atom": 15, "magnetic_order": "none"}, "notes_on_the_results": {"notes": ["The band edges are HSE06's, by our DFT code, 2.4 eV apart. Aligned by the mean electrostatic potential, HSE06's valence-band top lies 0.35 eV below r²SCAN+rVV10's, and its conduction-band bottom 0.25 eV above r²SCAN+rVV10's, whose gap is 1.85 eV with the supercell's settings. These values leave out spin–orbit coupling, which narrows the ground state's gap by 0.23 eV. Unless it is said below, a deep level stays put while those edges move, so its depth changes by that edge's shift.", "The defect's levels aren't settled, since at a charge of +3 and +2 the whole cell rearranged. Started from the same rearrangement, the perfect supercell gains nothing that matters in PBEsol, so the rearrangement is the defect's own, and reaches too far for this cell.", "The study goes on without counting those runs of the defect, so none of the numbers below is settled. That leaves no calculated state at a charge of +3 and +2, though one there may be stable. It may lie far lower, so any formation energy below may be far too high, and any charge beyond those that were calculated is a guess. As the Fermi level rises through the gap, the defect's charge goes from +1 to 0, then −1. (+1/0) isn't settled: it comes out 0.30 eV above the valence-band top and 2.14 eV below the conduction-band bottom, but would move towards the trapped hole's level by as much as that one is too deep. The crossing (+1/−1) doesn't depend on that, and lies 0.72 eV above the valence-band top. (0/−1) lies 1.14 eV above the valence-band top and 1.31 eV below the conduction-band bottom: its hole traps itself on a single I (one with 1 Ta neighbour). That comes from the closed shell's own orbital, counted from the band edge, which avoids the self-interaction that spreads such a carrier. This level moves with that edge, so HSE06's shift is no part of its depth. A missing state could only deepen the acceptor level.", "At a charge of −1, it has 1 Ta at 2.15 Å, where Cl had 1 Ta at 2.28 Å. At a charge of +1, it has 1 Ta at 2.14 Å, where Cl had 1 Ta at 2.28 Å, and lies 0.4 Å off the site, and one I atom has moved 0.7 Å off its site, and two I have formed a bond of 2.72 Å. At a charge of 0 the defect has the trapped hole. 68% of its orbital is on one I, with 21% on one Cl nearby. The I's bond to Ta, of 2.72 Å, lengthens by 0.14 Å.", "Formation energy, not settled: 1.34 eV with the Fermi level in mid-gap (1.12 eV at the valence-band top and 0.12 eV at the conduction-band bottom), with chemical potentials, counted from the elements at 0 K, of −1.07 eV for S and −1.67 eV for Cl, in equilibrium with solid TaCl₅ from the Materials Project, solid TaI₅ from the Materials Project, solid Ta₃S₅ (structure by analogy) and solid TaI₂Cl₂ from the Materials Project. By these energies the crystal can't form from Cl₂ and I₂ at 1000 K and 1 bar (−1.20 eV for Cl and −1.06 eV for I), so, of the growths that its competing phases allow, the one that needs the least of those gases is taken, whether or not it is the best. These energies put the crystal 15 meV per atom above its competing phases of other formulas, which is within the functional's error, so it is taken as level with them, which narrows the chemical potentials' range or fixes them.", "At a charge of 0 the defect can capture an electron from the conduction-band bottom, which frees 1.31 eV. Its luminescence isn't settled, since its levels aren't, so these numbers are only for information. The atoms then move, by 5.7 amu^½ Å in mass-weighted distance, and give 0.61 eV to phonons, so the emission peaks at 0.69 eV. Of that relaxation, 0.11 eV is the correction for the cell's size, mostly for the ions' polarisation beyond it. The motion and its forces are only those within the cell. By the forces that set off that motion, the phonons' mean energy is 19 meV, and so the Huang–Rhys factor is 32. That makes the band 0.25 eV wide at half its height in the cold, and 0.43 eV at 300 K. The two states' parabolas cross 0.20 eV up, which is the classical barrier to capture without light. Any error in HSE06's gap passes into these energies.", "At a charge of +3 and +2 at least one starting structure didn't settle, or rearranged the whole cell, and is left out.", "These further numbers aren't settled. States at a charge of +3 and +2 aren't counted, since the whole cell rearranged. If they are counted, then by r²SCAN+rVV10's own states, at +3, +2, +1, 0 and −1, without the trapped one, (+2/+1) lies 0.12 eV above the valence-band top, and the uncounted state at a charge of +3 misses being stable by 0.09 eV.", "The remaining notes are on the crystal's structure and ground state.", "The crystal's relaxation moved far from the starting structure.", "In our tests on crystals of molecules, so narrow a gap in r²SCAN+rVV10 was typically 25 to 40% narrower than HSE06's."]}, "run_times": {"this_property": ["Our DFT code, r²SCAN single point (12 atoms, 24 k-points): 11 s on 4 vCPUs (Intel Xeon).", "Our DFT code, r²SCAN single point (12 atoms, 120 k-points): 15 s on 16 vCPUs (Intel Xeon).", "Our DFT code, r²SCAN single point with band energies, 2 runs (12 atoms, 24 k-points): 10 s (bands at 38 k-points) and 11 s (bands at 77 k-points) on 16 vCPUs (Intel Xeon).", "Our DFT code, r²SCAN single point with band energies, 2 runs (12 atoms): 17 s (24 k-points, bands at 15 k-points) and 36 s (60 k-points, bands at 4 k-points) on 4 vCPUs (Intel Xeon).", "Our DFT code, HSE06 single point with band energies (12 atoms, 24 k-points, bands at 3 k-points): 4.4 min on 16 vCPUs (Intel Xeon).", "Our DFT code, r²SCAN DFPT Γ-point phonons, permittivity and Born charges with their ground state (12 atoms, 48 k-points, further k-points of its own for the field's response): 78 s on 16 vCPUs (Intel Xeon).", "pydefect, finite-size charge corrections, 26 runs: 2 to 3 s each on 4 vCPUs (AMD EPYC), summing to 62 s.", "Its runs, timed or not, include those on the perfect crystal, and any on an element, but not those behind its hull of competing phases."]}}